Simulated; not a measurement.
{"formula": "Ni2CuBi4", "space_group": "Cmcm", "property": "electric field gradients and quadrupole couplings", "method": {"name": "r²SCAN+rVV10", "program": "our DFT code", "known_error": "In our tests on 74 crystals, 83 quadrupole couplings of various elements lay typically 10% from the measured ones, and within 25% four times in five, though small ones can be far off."}, "notes": ["The gradients are for atoms at rest. Vzz is the tensor's principal value of largest size. A coupling is the size of eQVzz/h, for the isotope's tabulated quadrupole moment Q (Stone, IAEA, INDC(NDS)-0833, 2021, and for Bi arXiv:2503.19488). A site's number counts its element's sites in the structure's order. The gradients are calculated with harder PAW data than usual, which can change the gradients at elements other than Bi by about a tenth.", "Spin–orbit coupling is left out, which can move the gradients at and beside Bi. In our tests it moved some heavy elements' by next to nothing, and Bi's in Bi₂Se₃ by over half."], "caution": "Some of these results are doubtful; see the notes after them.", "values": {"sites": {"Ni1": {"Vzz_1e21_V_per_m2": 2.57, "asymmetry": 0.18, "isotope": "61Ni", "quadrupole_coupling_size_MHz": 10.1, "highest_NQR_line_MHz": 5.06}, "Ni2": {"Vzz_1e21_V_per_m2": 2.0, "asymmetry": 0.33, "isotope": "61Ni", "quadrupole_coupling_size_MHz": 7.84, "highest_NQR_line_MHz": 3.99}, "Cu": {"Vzz_1e21_V_per_m2": -6.44, "asymmetry": 0.12, "isotope": "63Cu", "quadrupole_coupling_size_MHz": 34.2, "highest_NQR_line_MHz": 17.2}, "Bi1": {"Vzz_1e21_V_per_m2": 37.6, "asymmetry": 0.17, "Vzz_axis": "at 86° to its shortest bond (to Ni)", "isotope": "209Bi", "quadrupole_coupling_size_MHz": 384, "highest_NQR_line_MHz": 63.8}, "Bi2": {"Vzz_1e21_V_per_m2": 36.2, "asymmetry": 0.08, "Vzz_axis": "at 87° to its shortest bond (to Ni)", "isotope": "209Bi", "quadrupole_coupling_size_MHz": 369, "highest_NQR_line_MHz": 61.4}}}, "structure": {"cell": {"a": 3.92, "b": 12.746, "c": 12.728}, "sites": [["Ni", "4c", 0, 0.0129, 0.25], ["Ni", "4c", 0, 0.3931, 0.25], ["Cu", "4c", 0, 0.2035, 0.25], ["Bi", "8f", 0, 0.1639, 0.6224], ["Bi", "8f", 0, 0.4293, 0.622]], "relaxed_in": "r²SCAN+rVV10", "starting_structure": "a guess, made by putting other elements into another crystal's structure, and relaxing or resizing it with learned potentials"}, "ground_state": {"method": "r²SCAN+rVV10", "program": "our DFT code", "energy_above_hull_meV_per_atom": 3, "magnetic_order": "none"}, "notes_on_the_results": {"notes": ["By Löwdin's projections, Bi1's p orbital along the axis of Vzz holds 1.01 electrons, and the two across it 1.13 each on average; Bi2's p orbital along the axis of Vzz holds 1.01 electrons, and the two across it 1.13 each on average. These counts move charge from anions to cations, so they compare only between sites with like neighbours, and to about 0.03 electron. In our tests an imbalance of under 0.2 electron followed the gradient poorly.", "The gradient at Ni1 and Ni2 is less sure than the known error says. In our repeats of gradients over 0.3 × 10²¹ V/m² that passed our other checks, our DFT code's and VASP's sizes differed by over a quarter at 17 of 48 sites of Ni and 12 of 44 of Ir, against 4% of all others.", "At Ni1, Ni2 and Cu, a coarser mesh of k-points may change the gradient by up to a quarter, or by 0.04 × 10²¹ V/m² where it is small.", "The remaining notes are on the crystal's structure and ground state.", "Spin–orbit coupling takes the ground state's density of states at the Fermi level from 0.36 to 0.28 per eV per atom."]}, "run_times": {"this_property": ["Our DFT code, r²SCAN+rVV10 single point with electric field gradients, 2 runs (14 atoms, 800 eV cutoff): 62 s (324 k-points) and 85 s (640 k-points) on 16 vCPUs (AMD EPYC).", "Our DFT code, r²SCAN+rVV10 single point (14 atoms, 324 k-points): 31 s on 16 vCPUs (AMD EPYC).", "Together these used 47 vCPU-minutes."]}}